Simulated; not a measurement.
{"material": "amorphous SiO₂/largely crystalline HfO₂ with an oxide layer of 50% Ce and 50% Te", "family": "dipole layers between amorphous silica and largely crystalline hafnia", "design": {"dopant": "Ce", "codopant": "Te", "share": 50}, "added_cations_1e14_per_cm2": {"Ce": 3.63, "Te": 3.63}, "method": "Learned potentials made this structure. NEP89 quenched the two films, and PET-MAD relaxed them, and then, with every mass set to 25 u, melted the middle of the stack at 5000 K, held it at 3200 K for 4.5 ps, cooled it to 1400 K in 9 ps and then to 100 K, and relaxed it. r²SCAN at 500 eV (PAW, Γ point, dipole correction) then relaxed it for up to 12 steps, towards 0.12 eV/Å. Atoms tagged 0 stayed where the potentials put them, and those tagged 2 moved as one body. The undoped stacks' and crystalline oxides' values were calculated beforehand in the DFT code, with the same PAW files. A threshold shift is the vacuum step of a blank, which is the same stack with a layer of HfO₂, less this stack's.", "check_against_measurements": "This method missed its check: for six elements, differences between mean shifts were 0.32 V off, where 0.25 was allowed and predicting no change gives 0.44. That supports a large change's direction, and not its size. The other quantities are unchecked. No measured shift was compared for Ce. No measured shift was compared for Te.", "limits": "There is no silicon channel, gate metal or fixed charge, and the layer was put at the interface by hand. The potentials have no explicit long-range electrostatics. PET-MAD's energies favour large dipoles more than r²SCAN's do, so it probably exaggerates differences between layers. The slab's free faces can set its gap. The melt's height is fixed by an assumed volume for each oxide, which the added thickness mostly repeats.", "note": "This is one small glass. Its step scatters from glass to glass by 0.6 to 1.2 V, depending on the layer, so only the mean of many is a prediction. A state's shares are as the DFT code divides it among the atoms, and another division would give other shares.", "zero_of_the_shifts": "The blank only adds HfO₂ to HfO₂, which should shift nothing, yet its vacuum step lies 0.26 ± 0.05 V from that of the stack with no layer, for an unknown cause. So the zero of these shifts is unsure by about that much, and those from the blank were mostly more negative than the measured ones.", "threshold_shift_of_all_cells_V": {"mean": -0.607, "standard_error": 0.07, "cells": 121, "mean_from_the_stack_with_no_layer": -0.352}, "r2SCAN": {"vacuum_step_hafnia_less_silica_eV": 1.225, "slab_gap_eV": 0.73, "highest_filled_state_shares": {"Si": 0.0, "O": 0.95, "Hf": 0.04, "Ce": 0.0, "Te": 0.0}, "lowest_empty_state_shares": {"Si": 0.0, "O": 0.04, "Hf": 0.0, "Ce": 0.95, "Te": 0.0}, "threshold_shift_V": -1.621, "largest_force_left_eV_per_angstrom": 0.118, "dopants": {"Ce": {"effective_coordination_number": 5.31, "oxygen_bond_angstrom": 2.235, "share_of_its_oxygens_on_Si": 0.5, "share_of_its_oxygens_on_Hf": 0.5}, "Te": {"effective_coordination_number": 3.22, "oxygen_bond_angstrom": 1.908, "share_of_its_oxygens_on_Si": 0.5, "share_of_its_oxygens_on_Hf": 0.25}}, "Si_O_Si_bridges": 39, "oxygens_on_one_Si": 18, "O_O_bonds": 0}, "structure_from_the_learned_potentials": {"cell_angstrom": [10.5, 10.5, 31.0], "elements": "Si O O Si Si Si Si O O Si Si O Si O O O O O O Si O O Si O O O O Si O Si O Si O O O O O O Si O O O Si O Si O Si Si O Si O Si Si O O Si O O O O O O O Si O Si O O O O O O O O O O Hf O O O O O O Hf Hf O Hf Hf Hf Hf O Hf O O Hf Hf Hf O O O O O O Hf Hf O O O O O O O Hf O O Hf O O O O O Hf O Hf O O O O O O O Hf O Hf O Hf Hf O O O Hf O Hf Hf Ce Te Te O O O Te Ce O Ce O O O O Te O O O O O O O Ce O", "tags": "111001111100101010001101100110101000101010111000011100101001101101110101111211211211111112111211211121221121112122111221211122121221121121112211111111111111111111111111", "positions_angstrom": [[2.252, 2.758, 14.875], [4.793, 5.283, 10.301], [6.359, 8.954, 11.31], [3.596, 3.694, 6.744], [5.059, 10.08, 8.564], [7.725, 6.181, 13.607], [1.005, 9.133, 12.789], [8.8, 6.703, 14.719], [8.095, 0.594, 11.358], [2.134, 10.285, 15.615], [6.963, 6.134, 8.332], [6.933, 4.547, 8.622], [9.332, 10.133, 11.059], [4.485, 0.013, 5.354], [4.767, 8.097, 19.881], [4.47, 0.942, 7.868], [4.936, 1.863, 12.56], [0.477, 1.61, 8.011], [4.698, 9.013, 7.416], [1.615, 8.083, 7.203], [0.38, 7.726, 13.316], [10.271, 5.83, 9.47], [4.222, 6.594, 6.697], [0.009, 4.273, 11.608], [8.173, 3.572, 10.853], [10.227, 4.294, 7.354], [6.672, 10.283, 8.731], [3.318, 9.959, 11.343], [5.768, 8.168, 17.267], [5.058, 1.201, 6.351], [8.263, 4.732, 13.174], [3.952, 9.093, 5.953], [10.21, 0.173, 9.848], [4.401, 7.62, 5.416], [2.312, 8.982, 5.994], [0.42, 6.954, 7.131], [1.763, 9.733, 14.099], [8.428, 6.353, 7.629], [4.499, 3.733, 9.826], [5.656, 6.439, 7.44], [7.439, 5.681, 16.901], [4.059, 3.789, 8.292], [3.44, 2.234, 12.122], [3.396, 3.228, 10.855], [7.288, 3.271, 9.559], [4.502, 2.638, 5.9], [7.608, 0.792, 7.832], [0.862, 3.185, 7.828], [8.03, 2.126, 8.703], [7.481, 7.898, 10.933], [2.662, 0.914, 11.547], [0.776, 4.863, 10.314], [9.959, 5.845, 7.87], [2.048, 3.235, 6.728], [10.291, 10.1, 12.378], [10.395, 0.1, 8.265], [6.954, 7.03, 9.668], [1.39, 3.783, 9.255], [3.802, 5.15, 6.096], [4.149, 9.833, 9.917], [2.659, 2.938, 13.327], [8.996, 0.065, 7.403], [9.283, 2.444, 13.105], [7.022, 10.256, 15.452], [0.916, 9.347, 8.004], [9.07, 3.77, 12.184], [5.806, 2.785, 10.017], [8.896, 8.625, 10.617], [6.688, 1.162, 6.516], [1.991, 5.765, 10.906], [2.917, 7.122, 7.612], [9.193, 1.139, 18.09], [4.019, 0.145, 21.611], [1.002, 7.363, 20.912], [8.658, 3.607, 15.751], [6.832, 0.214, 25.646], [2.841, 6.944, 20.303], [1.963, 5.189, 19.273], [8.762, 5.991, 24.006], [4.676, 0.109, 19.076], [6.058, 0.339, 16.601], [10.026, 3.95, 23.265], [6.281, 6.251, 14.332], [0.464, 3.771, 19.531], [0.236, 10.438, 18.633], [4.174, 2.821, 21.273], [5.648, 5.318, 16.171], [6.036, 6.645, 20.764], [0.209, 2.28, 22.237], [5.359, 5.791, 24.516], [9.151, 7.492, 21.856], [5.668, 2.239, 22.707], [6.48, 2.758, 18.39], [3.672, 9.382, 24.474], [5.799, 10.05, 20.836], [10.416, 5.887, 22.586], [7.698, 7.569, 23.3], [6.415, 1.667, 20.872], [4.251, 9.602, 12.597], [7.293, 10.245, 19.38], [6.744, 4.792, 25.49], [2.986, 3.722, 15.914], [0.464, 7.492, 23.77], [5.592, 9.833, 24.456], [4.082, 8.938, 18.057], [6.586, 8.427, 21.755], [7.506, 2.657, 23.556], [6.307, 6.074, 22.712], [1.49, 3.541, 21.197], [3.489, 7.677, 22.094], [2.084, 2.454, 23.391], [3.378, 9.348, 16.09], [2.836, 0.526, 23.218], [6.157, 7.861, 24.626], [2.03, 8.917, 11.508], [9.709, 7.354, 19.817], [6.672, 4.847, 20.167], [6.477, 0.246, 22.839], [4.718, 4.077, 23.493], [10.122, 9.63, 20.568], [3.605, 6.522, 25.018], [2.97, 4.014, 22.519], [2.248, 9.906, 18.98], [7.886, 1.755, 19.422], [8.64, 9.248, 23.917], [9.984, 0.782, 23.361], [4.2, 5.461, 20.733], [8.996, 2.378, 25.595], [3.978, 6.446, 15.691], [1.932, 5.617, 22.983], [4.552, 1.268, 24.042], [2.917, 1.051, 19.935], [0.991, 6.428, 15.605], [8.274, 0.906, 24.476], [8.165, 9.364, 16.124], [10.311, 9.253, 22.599], [8.398, 4.033, 24.691], [9.445, 2.532, 20.587], [1.585, 0.852, 21.549], [7.531, 0.958, 14.459], [2.555, 7.649, 23.774], [1.55, 9.581, 23.522], [7.554, 8.8, 18.01], [5.068, 3.853, 19.626], [2.264, 5.465, 17.172], [3.623, 6.711, 10.806], [9.439, 2.053, 14.986], [3.898, 6.666, 12.616], [1.14, 1.793, 19.121], [4.637, 4.858, 17.87], [8.863, 4.607, 17.568], [6.336, 0.276, 12.496], [0.884, 10.302, 16.587], [4.501, 7.954, 14.365], [9.935, 5.327, 20.545], [2.8, 1.274, 15.387], [7.738, 6.992, 12.233], [5.713, 3.466, 15.591], [10.275, 7.748, 15.202], [9.754, 6.253, 17.944], [9.626, 8.713, 18.236], [3.699, 2.51, 18.675], [0.343, 4.013, 17.478], [7.628, 7.391, 19.502], [0.666, 2.928, 14.912], [6.213, 9.34, 14.348], [4.846, 2.137, 16.891], [2.806, 7.379, 18.279]]}, "structure_after_r2SCAN": {"cell_angstrom": [10.5, 10.5, 31.0], "elements": "Si O O Si Si Si Si O O Si Si O Si O O O O O O Si O O Si O O O O Si O Si O Si O O O O O O Si O O O Si O Si O Si Si O Si O Si Si O O Si O O O O O O O Si O Si O O O O O O O O O O Hf O O O O O O Hf Hf O Hf Hf Hf Hf O Hf O O Hf Hf Hf O O O O O O Hf Hf O O O O O O O Hf O O Hf O O O O O Hf O Hf O O O O O O O Hf O Hf O Hf Hf O O O Hf O Hf Hf Ce Te Te O O O Te Ce O Ce O O O O Te O O O O O O O Ce O", "tags": "111001111100101010001101100110101000101010111000011100101001101101110101111211211211111112111211211121221121112122111221211122121221121121112211111111111111111111111111", "positions_angstrom": [[2.464, 2.468, 14.893], [4.802, 5.227, 10.313], [6.449, 8.869, 11.401], [3.596, 3.694, 6.744], [5.059, 10.08, 8.564], [7.792, 6.036, 13.554], [1.142, 8.974, 12.741], [8.986, 6.549, 14.52], [8.195, 0.499, 11.474], [2.378, 10.006, 15.568], [6.963, 6.134, 8.332], [6.933, 4.547, 8.622], [9.413, 10.049, 11.092], [4.485, 0.013, 5.354], [5.087, 7.382, 19.736], [4.47, 0.942, 7.868], [5.048, 1.774, 12.435], [0.477, 1.61, 8.011], [4.698, 9.013, 7.416], [1.615, 8.083, 7.203], [0.552, 7.53, 13.183], [10.265, 5.818, 9.471], [4.222, 6.594, 6.697], [0.003, 4.254, 11.616], [8.21, 3.477, 10.848], [10.227, 4.294, 7.354], [6.672, 10.283, 8.731], [3.433, 9.888, 11.385], [5.966, 7.621, 17.115], [5.058, 1.201, 6.351], [8.174, 4.528, 13.173], [3.952, 9.093, 5.953], [10.218, 0.143, 9.849], [4.401, 7.62, 5.416], [2.312, 8.982, 5.994], [0.42, 6.954, 7.131], [1.928, 9.483, 14.063], [8.428, 6.353, 7.629], [4.497, 3.692, 9.824], [5.656, 6.439, 7.44], [7.903, 5.849, 16.931], [4.059, 3.789, 8.292], [3.53, 2.149, 12.097], [3.396, 3.154, 10.842], [7.29, 3.264, 9.561], [4.502, 2.638, 5.9], [7.608, 0.792, 7.832], [0.862, 3.185, 7.828], [8.03, 2.126, 8.703], [7.54, 7.82, 10.94], [2.73, 0.823, 11.573], [0.768, 4.852, 10.323], [9.959, 5.845, 7.87], [2.048, 3.235, 6.728], [10.432, 9.958, 12.366], [10.395, 0.1, 8.265], [6.944, 7.051, 9.641], [1.39, 3.783, 9.255], [3.802, 5.15, 6.096], [4.229, 9.797, 9.94], [2.826, 2.818, 13.364], [8.996, 0.065, 7.403], [9.423, 2.373, 13.158], [7.08, 10.008, 15.521], [0.916, 9.347, 8.004], [9.093, 3.657, 12.196], [5.81, 2.759, 9.98], [8.957, 8.552, 10.633], [6.688, 1.162, 6.516], [2.001, 5.751, 10.879], [2.917, 7.122, 7.612], [9.576, 0.749, 18.033], [4.418, -0.477, 21.596], [1.423, 6.793, 20.927], [8.997, 3.687, 15.716], [7.228, -0.399, 25.606], [3.228, 6.298, 20.284], [2.318, 4.605, 19.183], [9.157, 5.378, 23.966], [5.009, -0.531, 19.154], [5.934, 0.038, 16.511], [10.422, 3.337, 23.224], [6.419, 6.205, 14.374], [0.772, 3.179, 19.526], [0.572, 9.998, 18.552], [4.524, 2.158, 21.228], [5.935, 5.438, 16.422], [6.385, 6.042, 20.754], [0.605, 1.676, 22.223], [5.755, 5.178, 24.475], [9.56, 6.918, 21.842], [6.054, 1.642, 22.7], [6.897, 2.25, 18.313], [4.068, 8.769, 24.434], [6.215, 9.476, 20.823], [10.806, 5.278, 22.552], [8.094, 6.956, 23.26], [6.785, 1.086, 20.833], [4.341, 9.524, 12.649], [7.618, 9.624, 19.244], [7.14, 4.179, 25.449], [3.198, 3.414, 15.946], [0.86, 6.878, 23.73], [5.988, 9.22, 24.415], [4.302, 8.468, 18.057], [6.963, 7.816, 21.699], [7.901, 2.044, 23.516], [6.701, 5.464, 22.67], [1.858, 2.984, 21.16], [3.942, 7.017, 22.062], [2.479, 1.841, 23.35], [3.55, 8.985, 16.051], [3.232, -0.088, 23.178], [6.553, 7.248, 24.586], [2.163, 8.816, 11.452], [10.136, 6.95, 19.837], [7.047, 4.245, 20.192], [6.873, -0.367, 22.798], [5.113, 3.464, 23.452], [10.489, 9.003, 20.511], [4.001, 5.909, 24.978], [3.36, 3.411, 22.481], [2.579, 9.443, 18.848], [8.207, 1.163, 19.355], [9.036, 8.635, 23.877], [10.38, 0.169, 23.321], [4.532, 4.778, 20.764], [9.392, 1.765, 25.555], [4.138, 6.198, 15.728], [2.328, 5.004, 22.943], [4.948, 0.655, 24.002], [3.332, 0.536, 19.908], [1.153, 6.02, 15.359], [8.67, 0.293, 24.436], [8.244, 9.149, 16.194], [10.709, 8.642, 22.6], [8.794, 3.42, 24.651], [9.813, 1.926, 20.558], [1.983, 0.265, 21.487], [7.564, 0.781, 14.584], [2.951, 7.036, 23.733], [1.946, 8.968, 23.482], [7.898, 8.081, 17.917], [5.456, 3.242, 19.649], [2.288, 5.132, 17.15], [3.648, 6.652, 10.801], [9.566, 2.002, 15.05], [3.933, 6.558, 12.593], [1.558, 1.284, 19.071], [5.099, 4.458, 17.956], [9.142, 4.457, 17.602], [6.436, 0.162, 12.625], [1.123, 10.012, 16.527], [4.651, 7.706, 14.38], [10.312, 4.804, 20.474], [3.056, 0.978, 15.297], [7.792, 6.778, 12.133], [6.135, 3.624, 15.632], [10.526, 7.423, 15.064], [10.352, 5.898, 17.88], [9.912, 8.284, 18.159], [4.159, 1.958, 18.576], [0.486, 3.536, 17.512], [8.052, 6.776, 19.51], [0.874, 2.563, 14.941], [6.376, 9.087, 14.335], [5.227, 2.124, 16.694], [2.989, 6.903, 18.28]]}, "run_times": ["melt and quench of 2 cells with the learned potential PET-MAD, 64 runs (168 atoms): 3,313 to 7,117 s each on 4 vCPUs (AMD EPYC).", "r²SCAN relaxation, 127 runs (168 atoms): 425 to 18,325 s each on 16 vCPUs (AMD EPYC, Intel Xeon).", "HSE06 single point, 4 runs (168 atoms): 764 to 3,109 s each on 16 vCPUs (AMD EPYC, Intel Xeon)."]}